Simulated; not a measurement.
{"formula": "CaMg6VO8", "space_group": "P4/mmm", "property": "Bader charges", "method": {"name": "r²SCAN+U (U = 1 eV on V), with Bader's analysis of the density", "program": "our DFT code", "known_error": "In our tests on over 100 crystals, our DFT code's and VASP's mean charges of an element differed by 0.01 e in the median, and by about 0.3 e at most, in perchlorates, where our DFT code's match a calculation with all the electrons."}, "notes": ["Sites are numbered by element in the order of the structure's list, and are given only where an element's atoms differ by 0.05 e or more.", "A Bader charge is not an oxidation state: in a salt it's usually smaller, and in an alloy it also counts how the atoms share the space.", "Our own script averages the atoms' charges, and gives any maximum of the density on a bond between two like atoms of a non-metal or metalloid to those atoms.", "The remaining notes are on the crystal's structure and ground state.", "In our tests on oxides, the gap in r²SCAN with a U missed measured ones by 0.5 eV on average, and was about as often too wide as too narrow.", "r²SCAN+U can choose the wrong magnetic order, or give one to a crystal that really has none."], "caution": "The crystal's structure or ground state is in some doubt; see the notes after the results.", "structure": {"cell": {"a": 4.327, "c": 8.589}, "sites": [["Ca", "1a", 0, 0, 0], ["Mg", "1b", 0, 0, 0.5], ["Mg", "1d", 0.5, 0.5, 0.5], ["Mg", "4i", 0, 0.5, 0.2574], ["V", "1c", 0.5, 0.5, 0], ["O", "2e", 0, 0.5, 0.5], ["O", "2f", 0, 0.5, 0], ["O", "2g", 0, 0, 0.2651], ["O", "2h", 0.5, 0.5, 0.2552]], "relaxed_in": "r²SCAN+U (U = 1 eV on V)", "starting_structure": "a calculated one from the Materials Project"}, "values": {"mean_charges_e": {"Ca": 1.46, "Mg": 1.75, "V": 1.46, "O": -1.68}, "charges_of_unlike_sites_e": {"O1": -1.74, "O2": -1.55, "O3": -1.7, "O4": -1.7}, "mean_basin_volumes_Å3": {"Ca": 9.6, "Mg": 4.7, "V": 9.8, "O": 14.2}}, "ground_state": {"method": "r²SCAN+U", "program": "our DFT code", "energy_above_hull_meV_per_atom": 77, "magnetic_order": "antiferromagnetic"}, "notes_on_the_results": {"notes": ["The remaining notes are on the crystal's structure and ground state.", "Learned potentials relaxed some other structures of this formula and put them higher, and DFT didn't calculate them, so one may still be lower.", "The lowest calculated mixture of competing phases rests on the fitted energy of V, with which that metal's compounds are usually off by 0.1 eV for each of its atoms, and seldom by over 0.3. Alloys and other metal-rich compounds of V are left out in r²SCAN+U, and one of them might lower the mixture."]}, "run_times": {"this_property": ["Our DFT code, r²SCAN+U single point with Bader charges (32 atoms, 108 k-points, spin-polarised): 29 s on 16 vCPUs (AMD EPYC)."]}}